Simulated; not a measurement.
{"formula": "RhSn4", "space_group": "Ccce", "property": "Bader charges", "method": {"name": "r²SCAN, with Bader's analysis of the density", "program": "our DFT code", "known_error": "In our tests on over 100 crystals, our DFT code's and VASP's mean charges of an element differed by 0.01 e in the median, and by about 0.3 e at most, in perchlorates, where our DFT code's match a calculation with all the electrons."}, "notes": ["A Bader charge is not an oxidation state: in a salt it's usually smaller, and in an alloy it also counts how the atoms share the space.", "Our own script averages the atoms' charges, and gives any maximum of the density on a bond between two like atoms of a non-metal or metalloid to those atoms.", "Electrons between the atoms, as in an electride, count as an atom's unless the density has a maximum there.", "The values leave out spin–orbit coupling.", "The remaining notes are on the crystal's structure and ground state.", "r²SCAN puts grey tin, the reference for Sn, about 0.1 eV per atom too far below white tin, the metal (against the real difference in Mehl et al., arXiv:2010.07168). So a metal's formation energy can be about 0.1 eV too high for each Sn atom, as our fit to measured intermetallics also finds, with a wide scatter. That changes its energy above the hull only where elemental Sn is a competing phase."], "caution": "The crystal's structure or ground state is in some doubt; see the notes after the results.", "structure": {"origin_choice": 2, "cell": {"a": 6.309, "b": 11.713, "c": 6.29}, "sites": [["Rh", "4a", 0, 0.25, 0.25], ["Sn", "16i", 0.1821, 0.1223, 0.5695]], "relaxed_in": "r²SCAN", "starting_structure": "a calculated one from the Open Quantum Materials Database"}, "values": {"mean_charges_e": {"Rh": -0.94, "Sn": 0.23}, "mean_basin_volumes_Å3": {"Rh": 20.1, "Sn": 24.0}}, "ground_state": {"method": "r²SCAN", "program": "our DFT code", "energy_above_hull_meV_per_atom": 41, "magnetic_order": "none"}, "notes_on_the_results": {"notes": ["The remaining notes are on the crystal's structure and ground state.", "Another structure of this formula, one from the Materials Project in space group P3_121, lies 16 meV per atom below the crystal."]}, "run_times": {"this_property": ["Our DFT code, r²SCAN single point with Bader charges (10 atoms, 448 k-points): 56 s on 4 vCPUs (Intel Xeon)."]}}